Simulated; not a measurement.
{"formula": "Ta4Nb3", "space_group": "R-3m", "property": "optical response and colour of a metal", "method": {"name": "r²SCAN", "program": "dft", "known_error": "In our tests on 21 metals, its reflectance near 633 nm missed the measured one by 4 percentage points in the median, but by 19 to 28 in copper, TiN and AuAl₂, and in an earlier test by 38 in VN."}, "notes": ["The spectrum is that of independent particles, without local fields or spin–orbit coupling. The free electrons' damping isn't calculated, but taken as 0.1 eV. The transitions between bands are smeared by 0.1 eV, and their lifetimes, which would smooth peaks and dips, are left out.", "A reflectance is a flat surface's at normal incidence, and the colour is that of its mirror reflection in daylight. They and ε are means over polarisations. The film is free-standing and has that mean ε, and the sunlight is AM1.5G. The sphere is far smaller than the wavelength, and a value for a range is a mean over photon energy. The dip is the lowest clear local minimum from 390 to 750 nm, and its place is only rough.", "The lowest plasmon is taken as the first energy at which ε₁ rises through zero with an ε₂ under 2, or under 5 if that zero is sharp. The strongest peak of energy loss can lie far higher. Over 8 eV ε₁ often grazes zero, so the plasmon can be many eV wide, and another zero could have counted. Its energy hasn't been tested against measurement."], "structure": {"cell": {"a": 4.67, "c": 20.072}, "sites": [["Ta", "6c", 0, 0, 0.2872], ["Ta", "6c", 0, 0, 0.4288], ["Nb", "3a", 0, 0, 0], ["Nb", "6c", 0, 0, 0.1432]], "relaxed_in": "r²SCAN", "starting_structure": "a calculated one from the Alexandria database"}, "values": {"unscreened_plasma_energy_of_free_electrons_eV": 7.9, "polarisation_of_plasmon_and_onset": "none, as they are those of the mean ε", "lowest_plasmon_eV": 13.75, "interband_onset_eV": null, "reflectance_percent": {"450 nm": 48, "550 nm": 43, "633 nm": 47, "650 nm": 51}, "permittivity_at_633_nm": {"ε1": -2.3, "ε2": 9.7}, "dip_in_reflectance": {"wavelength_nm": 580, "reflectance_percent": 42}, "interband_ε2": {"0.5 eV": 22, "0.75 eV": 8.5, "1 eV": 7.6, "1.25 eV": 8.8, "1.5 eV": 8.8, "2 eV": 9.3, "3 eV": 18, "5 eV": 20}, "plasmonic_quality_−ε1/ε2_at_633_nm": 0.23, "colour_CIELAB": {"L*": 72, "a*": 3, "b*": -5, "C*": 6}, "sunlight_absorbed_by_an_opaque_piece_percent": 32, "daylight_through_a_10_nm_film_percent": 34, "width_of_hyperbolic_range_eV": 0.0, "absorption_of_a_small_sphere_in_water_um2_per_um3": {"400 to 700 nm": 16, "700 to 1350 nm": 4.2}, "mean_interband_ε2_from_800_to_2500_nm": 9.5}, "ground_state": {"method": "r²SCAN", "program": "dft", "energy_above_hull_meV_per_atom": 11, "magnetic_order": "none"}, "notes_on_the_results": {"notes": ["The DFT code found the electrons' ground state again for the spectrum, with its own PAW datasets, at the structure that an earlier build had relaxed. The spectrum's ε₁ includes, at each photon energy, the part from the empty bands above those that are summed, and from the atoms' cores where their datasets allow that.", "The free electrons' plasma energy is 7.90 eV (7.9 across c and 8.0 along c). The mean ε₁ first rises through zero at 2.05 eV, but with an ε₂ of 11 that is too damped to count as a plasmon. The lowest zero that is sharp, or has little loss, is the plasmon at 13.75 eV.", "Up to 8 eV, the mean ε₂ of the transitions between bands has local peaks of 18 at 3.0 eV and 24 at 5.2 eV. It is already over 1 at 0.3 eV, the lowest energy that is looked at, so no onset is given. A clear window, in which it stays under 1 just above the plasmon, is looked for only where the plasmon lies under 5 eV.", "Between 0.5 and 5 eV, a small sphere of it in water absorbs with its most prominent peak at 1.92 eV, where its cross-section for each volume is 22 μm² per μm³ and ε is −3.5 + 9.4i. The sphere's plasmon needs ε₁ near −3.5 and a small ε₂."]}, "run_times": {"this_property": ["r²SCAN single point with independent-particle optics (7 atoms, 500 k-points, 75 empty bands, k·p interpolation between the k-points): 65 s on 16 vCPUs (Intel Xeon)."]}}